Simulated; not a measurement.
{"formula": "InAl2N3", "space_group": "Cc", "property": "piezoelectric response", "method": {"name": "r²SCAN, from the Berry phases and stresses of strained cells, the Born charges and the vibrations at Γ, at 0 K", "program": "dft", "known_error": "In our tests of r²SCAN on three crystals like wurtzite, d₃₃ was 2 to 20% from the measured one, and a soft crystal's coefficients, or those whose electrons' and atoms' parts largely cancel, can be much further off."}, "notes": ["The coefficients are the independent ones of one domain, in Voigt's notation, with x along a and y in the plane of a and b. e is for a held strain, and d for a free crystal. Both change sign in the inverted crystal.", "The remaining notes are on the crystal's structure and ground state.", "The gap in r²SCAN is typically 20 to 30% too narrow, by our tests."], "structure": {"cell": {"a": 5.59, "b": 9.73, "c": 5.554, "beta": 108.9}, "sites": [["In", "4a", 0, 0.0875, 0], ["Al", "4a", 0.0003, 0.4175, 0.9971], ["Al", "4a", 0.4979, 0.2444, 0.9965], ["N", "4a", 0.3524, 0.3987, 0.0962], ["N", "4a", 0.3589, 0.2309, 0.6312], ["N", "4a", 0.407, 0.0811, 0.1343]], "relaxed_in": "r²SCAN", "starting_structure": "a calculated one from the Alexandria database"}, "values": {"largest_longitudinal_e_C_per_m2": 0.68, "largest_longitudinal_d_pC_per_N": 2.3, "largest_shear_d_pC_per_N": 4.1, "size_of_hydrostatic_d_pC_per_N": 0.2, "largest_longitudinal_g_mV_m_per_N": 27.2, "largest_thickness_coupling_k2_percent": 1.5, "largest_shear_thickness_coupling_k2_percent": 2.7, "largest_clamped_film_e31f_C_per_m2": 0.61, "largest_harvesting_figure_GPa": 4.4, "e_C_per_m2": {"e11": 0.45, "e12": -0.52, "e13": 0.01, "e15": 0.31, "e24": 0.32, "e26": -0.49, "e31": 0.29, "e32": 0.31, "e33": -0.68, "e35": -0.03}, "d_pC_per_N": {"d11": 1.6, "d12": -1.8, "d13": 0.1, "d15": 1.9, "d24": 1.9, "d26": -3.5, "d31": 1.1, "d32": 1.1, "d33": -2.3, "d35": -0.4}, "elastic_constants_GPa": {"C11": 358, "C12": 119, "C13": 82.3, "C22": 356, "C23": 88.0, "C33": 370, "C44": 90.4, "C55": 84.2, "C66": 118, "C15": 45.9, "C25": -40.9, "C35": 0.3, "C46": -43.1}}, "ground_state": {"method": "r²SCAN", "program": "dft", "energy_above_hull_meV_per_atom": 50, "magnetic_order": "none"}, "notes_on_the_results": {"notes": ["The longitudinal e is largest in size along (x, y, z) = (−0.48, 0.82, 0.32), at +0.68 C/m². Of that, −0.79 comes from the electrons with the atoms held, and +1.47 from the atoms' shifts.", "A plate's most nearly longitudinal thickness vibration has a coupling k² of up to 1.5%, with the plate's normal along (x, y, z) = (0.02, 0.00, 1.00). Along it, the static permittivity with the cell held is 9.4, and the stiffness against stretching is 370 GPa. A shear thickness vibration's k² is up to 2.7%, with the normal along (x, y, z) = (−0.28, 0.50, 0.82). Its motion is along (x, y, z) = (−0.40, 0.70, −0.59), with an e of 0.58 C/m² in size and a stiffness at zero field of 146 GPa. The static permittivity along that normal is 9.4.", "In a film that its substrate holds in the plane, the transverse coefficient e₃₁,f, which is the charge on its faces for a stretch in the plane, is up to 0.61 C/m² in size, with the film's normal along (x, y, z) = (−0.83, 0.00, 0.56). With that normal, e₃₁,f is +0.61 C/m² for a stretch along (x, y, z) = (0.00, 1.00, 0.00), against −0.58 for one across that. Of the +0.61, −0.69 comes from the electrons with the atoms held, and +1.30 from the atoms' shifts. The harvesting figure e₃₁,f²/ε is up to 4.4 GPa, with the normal along (x, y, z) = (−0.83, 0.00, 0.56), where the film's relative permittivity is 9.4.", "In size, the largest longitudinal d is 2.3 pC/N, along (x, y, z) = (0.03, 0.00, 1.00). The largest voltage coefficient g of a plate with electrodes on its faces, which is d over the free crystal's permittivity, both along its normal, is 27.2 mV m/N, along (x, y, z) = (0.03, 0.00, 1.00). The largest shear coefficient of any cut is 4.1 pC/N in size, with the field along (x, y, z) = (−0.81, 0.00, 0.58), and the shear in the plane normal to the field. The hydrostatic coefficient, which is the polarisation that an equal pressure on all sides gives, is 0.2 pC/N in size.", "The remaining notes are on the crystal's structure and ground state.", "Another structure of this formula, one from the Materials Project in space group Cmc2_1, lies 42 meV per atom below the crystal."]}, "run_times": {"this_property": ["r²SCAN DFPT Γ-point phonons, permittivity and Born charges with their ground state (12 atoms, 5×5×5 k-mesh, further k-points of its own for the field's response): 32 s on 16 vCPUs (AMD EPYC).", "r²SCAN single point with Berry-phase polarisation, 9 runs (12 atoms, 5×5×5 k-mesh): 11 to 25 s each on 4 vCPUs (AMD EPYC), summing to 3.1 min.", "Together these used 21 vCPU-minutes."]}}